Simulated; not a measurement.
{"formula": "RuSbTe", "space_group": "P2_1/c", "property": "point defect", "of": {"defect": "Te vacancy"}, "method": {"name": "HSE06 supercell at one k-point, with the atoms held where r²SCAN left them after a search in PBEsol, and corrected for its size", "program": "VASP 6.6.1, with our DFT code for the band gap and the permittivities, and pydefect 0.10.1 for the correction", "known_error": "Seven anion vacancies' levels were 0.5 eV from measured ones on average."}, "notes": ["Charges from +2 to −2 were calculated, in a supercell of 48 atoms whose images lie 9.8 Å apart. There, at one mean-value k-point, away from Γ, VASP relaxed twelve defect structures with PBEsol, and then, with r²SCAN, the best at each charge that the defect held. A relaxation stops, often at its first step in the second functional, once it is predicted to gain under 4 meV more in the first or 8 meV in the second, and that gain is counted. One that runs out of steps may have up to 50 meV left. The size correction (after Kumagai and Oba) uses a static permittivity of 30 to 31 by axis.", "VASP then ran HSE06 on four of the defect's structures and on the perfect cell, with the atoms held. Those are the states that were stable in r²SCAN or might become so, and the hybrid hasn't tested any other charge. The valence-band top is the perfect cell's highest level, moved by r²SCAN's step from its k-point to the true top, and the gap of 1.1 eV is HSE06's by our DFT code. These values leave out spin–orbit coupling, which hardly changes the ground state's gap."], "caution": "Some of these results are doubtful; see the notes after them.", "structure": {"cell": {"a": 6.648, "b": 6.565, "c": 6.712, "beta": 113.97}, "sites": [["Ru", "4e", 0.2233, 0.0003, 0.2062], ["Sb", "4e", 0.3591, 0.1396, 0.618], ["Te", "4e", 0.1538, 0.635, 0.3201]], "relaxed_in": "r²SCAN", "starting_structure": "a calculated one from the Materials Project"}, "values": {"host_band_gap_eV": 1.07}, "ground_state": {"method": "r²SCAN", "program": "our DFT code", "energy_above_hull_meV_per_atom": 18, "magnetic_order": "none"}, "notes_on_the_results": {"notes": ["As the Fermi level rises through the gap, the defect's charge seems to go from +1 to 0, then −2. (+1/0) isn't settled, and came out 0.27 eV above the valence-band top and 0.80 eV below the conduction-band bottom. (0/−2) isn't settled: at a charge of −1, its hole might trap itself in so polar a crystal, and no distortion that would trap it was calculated. Whatever that state's energy, the charges 0 and −2 cross 0.72 eV above the valence-band top and 0.35 eV below the conduction-band bottom. The charge of 0 may not be stable at all, since the state at a charge of −1 may lie lower.", "Counting from the valence-band top, the study from r²SCAN's energies, in the same gap, has (+2/+1) at 0.03 eV; (+1/0) at 0.35 eV; (0/−2) unsettled at 0.69 eV.", "At a charge of 0, its 3 nearest Ru (at first 2.60 Å away) move about 0.2 Å outwards, and its nearest Sb (at first 2.91 Å away) moves about 0.15 Å outwards. At a charge of +1, with one unpaired electron and 79% of the atoms' spin on two Ru, its 3 nearest Ru (at first 2.60 Å away) move about 0.15 Å outwards, and its nearest Sb (at first 2.91 Å away) moves about 0.15 Å outwards. At a charge of −2, its 3 nearest Ru (at first 2.60 Å away) move about 0.15 Å outwards, and its nearest Sb (at first 2.91 Å away) moves about 0.4 Å inwards.", "The remaining notes are on the crystal's structure and ground state.", "The crystal lies 18 meV per atom above another structure of this formula, one from our own calculations in space group P2_1/c too but with its atoms arranged differently.", "Without spin–orbit coupling, a narrow gap in r²SCAN of a compound of Sb, Te, Hg or Tl can be too wide as well as too narrow."]}, "run_times": {"this_property": ["Our DFT code, r²SCAN single point (12 atoms, 32 k-points): 10 s on 4 vCPUs (AMD EPYC).", "Our DFT code, HSE06 single point with band energies (12 atoms, 64 k-points, bands at 4 k-points): 3.8 min on 16 vCPUs (AMD EPYC).", "Our DFT code, HSE06 single point (12 atoms, 64 k-points): 2.6 min on 16 vCPUs (AMD EPYC).", "Our DFT code, r²SCAN single point with band energies (12 atoms, 72 k-points, bands at 4 k-points): 14 s on 4 vCPUs (AMD EPYC).", "Our DFT code, r²SCAN DFPT Γ-point phonons, permittivity and Born charges with their ground state (12 atoms, 96 k-points, further k-points of its own for the field's response): 2.8 min on 16 vCPUs (AMD EPYC).", "pydefect, finite-size charge corrections, 17 runs: 2 to 3 s each on 4 vCPUs, summing to 39 s.", "Its runs, timed or not, include those on the perfect crystal, and the semilocal search for the defect's structures."]}}